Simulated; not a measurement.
{"title": "Hydrogen abstraction by a radical, on α-cristobalite SiO₂(101) with 4.9 single silanols per nm²: first AlMe₂(OiPr) monomer binds at O–H and loses Me as CH₄; and in this step the radical H takes a hydrogen from the grafted group's OiPr", "sort": "hydrogen abstraction by a radical", "process": "Steps of this sort occur in a plasma's half-cycle of atomic layer deposition. These molecules and this surface are one of many combinations that were calculated for comparison, and need not be a working process.", "equation": "O–AlMe(OiPr)* + H → O–AlMe(OCMe₂)* + H₂", "notation": "A star marks what is bound to the surface. The atoms before a grafted atom count the surface's hydrogens that its ligands have taken, and it may be bonded to more. Me is methyl and OiPr is isopropoxo.", "surface": "α-cristobalite SiO₂(101) with 4.9 single silanols per nm², carrying the product of O–H* + AlMe₂(OiPr) → O–AlMe(OiPr)* + CH₄. Its Al atom is bonded to one O and one OH of the face's own", "molecules": ["AlMe₂(OiPr), isopropoxodimethylaluminium (DMAI)", "H, hydrogen atom"], "series": [{"series": "on several surfaces: first AlMe₂(OiPr) monomer binds at X–H and loses Me as CH₄; and in this step the radical H takes a hydrogen from the grafted group's OiPr", "what_changes": "the surface", "here": "α-cristobalite SiO₂(101) with 4.9 single silanols per nm²"}, {"series": "on α-cristobalite SiO₂(101) with 4.9 single silanols per nm²: first AlMe₂(OiPr) monomer binds at O–H and loses Me as CH₄; and in this step the radical H takes a hydrogen from the grafted group's L", "what_changes": "which ligand L reacts", "here": "OiPr"}, {"series": "on α-cristobalite SiO₂(101) with 4.9 single silanols per nm²: first AlMe₂(OiPr) monomer binds at O–H and loses Me as CH₄; and in this step the radical R takes a hydrogen from the grafted group's OiPr", "what_changes": "the radical R", "here": "H"}], "method": {"slab": "The slab was cut from the bulk crystal, with two sheets of tetrahedra. Its lowest layers are held at the bulk's places, and their cut bonds are capped with H. Its top was annealed with the learned potential PET-MAD-S 1.6, and r²SCAN+rVV10 then chose among several forms. The cell has r²SCAN+rVV10's own lattice constants. For this record DFT relaxed all but the 40 held atoms of the slab's 127 (AlSi₃₂C₄H₂₅O₆₅), in a periodic cell of 12.86 by 12.86 Å at 99° (1.63 nm²) that is 25 Å high.", "dft": "Plane-wave PAW DFT in our DFT code, with a cutoff of 540 eV (around which the plane waves fade out), the Γ point alone, Gaussian smearing of 0.01 eV and a dipole correction. Each gas is one molecule in a box, at the same cutoff. Structures were converged on r²SCAN+rVV10's own forces, to 0.03 eV/Å unless a doubt says otherwise, by our optimiser, in which a learned potential only chooses the next point. Each energy is then a single point with a search for lower electronic states, magnetic ones included. The values in HSE06-D3(BJ), rev-vdW-DF2, RPBE and ωB97M-V are such single points on r²SCAN+rVV10's structures, and not those methods' own minima or saddles. RPBE has no dispersion term, so can put a state that dispersion binds, as it does a large adsorbed molecule, far too high.", "search": "The radical was set down by rule at the most open site, and the path was sought in DFT from there, with no wider search. Each saddle has a negative curvature in DFT, and was followed down on both sides. Another path, or another reaction altogether, may exist.", "zero_point_terms": "They are harmonic, from the vibrations of 12 atoms at and around the reacting bonds, with all the others held. Each is for r²SCAN+rVV10's own states, and needn't suit a method whose value is between others.", "warnings": "The optimiser's points go through the program's interface for dynamics, which can warn of a trajectory's energy whenever the search jumps to an unrelated structure. A real change of electronic state at a given structure shows against its single point, and is then listed as a doubt."}, "known_errors": ["This sort of step hasn't been checked against measurements. Where 17 of our saddles' energies from the gas were set against experiments, mostly for small molecules on silicon and metals, r²SCAN+rVV10 was off by 0.38 eV on average (70% of their mean size), and too low in 16. On the same structures the error was 0.30 eV (55%) in rev-vdW-DF2, 0.28 eV (51%) in RPBE.", "On our structures, mostly of non-metals, VASP's single points repeated 133 of r²SCAN+rVV10's barriers to 0.008 eV on average (1% of their mean size), and 159 reaction energies to 0.012 eV (1%). A finer k-mesh moved such values by under 0.01 eV on average (under 1%), and by 0.17 eV at most.", "Energies are electronic ones, extrapolated to no smearing, with no zero-point, thermal or entropy terms and no spin–orbit coupling. They hold for this slab and coverage, and the slab's size wasn't varied for this case."], "reacting_bonds": {"site_and_mechanism": "from a CH bonded to two C and one O", "bonds_to_form": ["H128–H124"], "bonds_to_break": ["C118–H124"]}, "outcome": "One saddle was found on the path. The path's largest rise is from the path's end to the products apart.", "values": [{"quantity": "barrier", "definition": "The energy of the saddle less that of the path's start. That minimum lies above the reactants apart in HSE06-D3(BJ) and ωB97M-V, so there the rise from the gas is larger.", "eV": {"r²SCAN+rVV10": 0.0, "HSE06-D3(BJ)": 0.01, "rev-vdW-DF2": -0.02, "RPBE": -0.02, "ωB97M-V": 0.04}, "agreement": "The slab's 4 methods with dispersion lie on both sides of zero, and span 0.06 eV.", "zero_point_term_to_add_eV": {"r²SCAN+rVV10": -0.04}}, {"quantity": "saddle's energy from the gas", "definition": "The energy of the saddle less that of the reactants apart. It's negative where the saddle lies below the gas's level.", "eV": {"r²SCAN+rVV10": -0.08, "HSE06-D3(BJ)": 0.08, "rev-vdW-DF2": -0.13, "RPBE": 0.08, "ωB97M-V": 0.21}, "agreement": "The slab's 4 methods with dispersion disagree on the sign, and span 0.34 eV. RPBE, without dispersion, has the opposite sign to r²SCAN+rVV10.", "zero_point_term_to_add_eV": {"r²SCAN+rVV10": -0.05}}, {"quantity": "reverse barrier", "definition": "The energy of the saddle less that of the path's end.", "eV": {"r²SCAN+rVV10": 0.54, "HSE06-D3(BJ)": 0.54, "rev-vdW-DF2": 0.53, "RPBE": 0.63, "ωB97M-V": 0.64}, "agreement": "The slab's 4 methods with dispersion span 0.11 eV, or 20% of r²SCAN+rVV10's value.", "zero_point_term_to_add_eV": {"r²SCAN+rVV10": -0.01}}, {"quantity": "largest rise", "definition": "Each method's own largest rise from one state to a later one, between the reactants and the products, among the states that it calculated. In r²SCAN+rVV10 it's from the path's end to the products apart.", "eV": {"r²SCAN+rVV10": 0.07, "HSE06-D3(BJ)": 0.08, "rev-vdW-DF2": 0.07, "RPBE": 0.1, "ωB97M-V": 0.21}, "agreement": "The slab's 4 methods with dispersion span 0.14 eV.", "zero_point_term_to_add_eV": {"r²SCAN+rVV10": -0.06}}, {"quantity": "adsorption energy", "definition": "The energy of the path's start less that of the reactants apart. It's negative where the gas binds, before it reacts. That state is only where the aimed path led, and no other place was searched.", "eV": {"r²SCAN+rVV10": -0.09, "HSE06-D3(BJ)": 0.06, "rev-vdW-DF2": -0.11, "RPBE": 0.1, "ωB97M-V": 0.17}, "agreement": "The slab's 4 methods with dispersion disagree on the sign, and span 0.28 eV. RPBE, without dispersion, has the opposite sign to r²SCAN+rVV10.", "zero_point_term_to_add_eV": {"r²SCAN+rVV10": -0.01}}, {"quantity": "reaction energy", "definition": "The energy of the products apart less that of the reactants apart. It's negative where the step releases energy. The surface after was relaxed from this path's end, and may not be in its lowest form.", "eV": {"r²SCAN+rVV10": -0.56, "HSE06-D3(BJ)": -0.38, "rev-vdW-DF2": -0.59, "RPBE": -0.57, "ωB97M-V": -0.36}, "agreement": "The slab's 4 methods with dispersion agree on the sign, and span 0.23 eV, or 41% of r²SCAN+rVV10's value. RPBE, without dispersion, has the same sign as r²SCAN+rVV10.", "zero_point_term_to_add_eV": {"r²SCAN+rVV10": -0.11}}, {"quantity": "reaction energy before anything leaves", "definition": "The energy of the path's end less that of the reactants apart.", "eV": {"r²SCAN+rVV10": -0.63, "HSE06-D3(BJ)": -0.46, "rev-vdW-DF2": -0.66, "RPBE": -0.55, "ωB97M-V": -0.43}, "agreement": "The slab's 4 methods with dispersion agree on the sign, and span 0.23 eV, or 37% of r²SCAN+rVV10's value. RPBE, without dispersion, has the same sign as r²SCAN+rVV10.", "zero_point_term_to_add_eV": {"r²SCAN+rVV10": -0.04}}, {"quantity": "desorption energy of what leaves", "definition": "The energy of the products apart less that of the path's end. It includes the surface's relaxation afterwards, and no barrier to it was searched for.", "eV": {"r²SCAN+rVV10": 0.07, "HSE06-D3(BJ)": 0.08, "rev-vdW-DF2": 0.07, "RPBE": -0.02, "ωB97M-V": 0.07}, "agreement": "The slab's 4 methods with dispersion agree on the sign, and span 0.01 eV.", "zero_point_term_to_add_eV": {"r²SCAN+rVV10": -0.06}}], "rate_constants": {"about": "log₁₀ of rates in s⁻¹ over one saddle at one site, by harmonic transition-state theory. Each takes its method's energies, and r²SCAN+rVV10's quantum vibrations of the atoms that the zero-point terms cover, with those under 50 cm⁻¹ raised to that. The spread is that of the methods with dispersion. It isn't the whole error, since tunnelling, other paths, anharmonic motion and the other atoms' entropy are left out. None is given where a barrier is too low for the theory, or from a molecule that the method binds by under 3kT. They haven't been checked against measurements, and aren't rates of growth or etching.", "tables": [{"of": "From the gas over the saddle. It's for a free site and an ideal gas at 1 Torr, and holds while adsorbed molecules mostly desorb again. None is given where they would mostly fill the site.", "rates": [{"celsius": 100, "log10_per_second": {"r²SCAN+rVV10": null, "HSE06-D3(BJ)": 5.3, "rev-vdW-DF2": null, "RPBE": 5.2, "ωB97M-V": 3.4}}, {"celsius": 200, "log10_per_second": {"r²SCAN+rVV10": null, "HSE06-D3(BJ)": 5.3, "rev-vdW-DF2": null, "RPBE": 5.2, "ωB97M-V": 3.8}}, {"celsius": 300, "log10_per_second": {"r²SCAN+rVV10": null, "HSE06-D3(BJ)": 5.3, "rev-vdW-DF2": null, "RPBE": 5.3, "ωB97M-V": 4.1}}, {"celsius": 400, "log10_per_second": {"r²SCAN+rVV10": null, "HSE06-D3(BJ)": 5.4, "rev-vdW-DF2": null, "RPBE": 5.3, "ωB97M-V": 4.3}}]}]}, "notes": ["A separate search over sites and conformers found no product of this equation alone that lies more than 0.05 eV below this path's."], "states": {"about": "All of these are r²SCAN+rVV10's, unless a key names another method. An atom's number is its place in the cell, and a bonded neighbour is any atom within about 1.3 times the sum of the covalent radii, which at a saddle can be a mere contact. Energies count from the surface before the step, with any arriving gas far away. An imaginary wavenumber is from DFT's curvature along a direction that the optimiser's model gave, so its size is a lower limit. Stiff vibrations are the harmonic ones above 1300 cm⁻¹, of the atoms around the reacting bonds alone. Atoms' moments are Hirshfeld's. A slab's gap and edges are those of the whole thin slab at its k-points, surface states and underside included, so they aren't the material's own. Where a molecule has no bound empty level, its LUMO is a state of its box. The dipole is the whole cell's, and is positive where its positive end is on top.", "in_order": [{"state": "the surface before the step", "is": "a minimum", "lengths_Å": {"C118–H124": 1.1}, "bonded_neighbours_Å": {"C118": "H124 1.10, O120 1.43, C117 1.52, C119 1.52", "H124": "C118 1.10"}, "bader_charges_e": {"C118": 0.57, "H124": -0.03}, "gap_eV": {"r²SCAN+rVV10": 5.28, "HSE06-D3(BJ)": 6.23}, "band_edges_from_the_vacuum_eV": {"r²SCAN+rVV10": {"highest_filled": -6.73, "lowest_empty": -1.45}, "HSE06-D3(BJ)": {"highest_filled": -7.49, "lowest_empty": -1.26}}, "dipole_e_Å": 0.06}, {"state": "the arriving gas", "is": "an atom of H", "bonded_neighbours_Å": {"H128": "none"}, "bader_charges_e": {"H128": 0.0}, "moments_muB": {"molecule": 1.0, "H128": 1.0}}, {"state": "the path's start", "is": "a minimum", "energy_eV": -0.09, "lengths_Å": {"H128–H124": 1.33, "C118–H124": 1.15}, "bonded_neighbours_Å": {"C118": "H124 1.15, O120 1.41, C117 1.51, C119 1.51", "H124": "C118 1.15", "H128": "none"}, "bader_charges_e": {"C118": 0.54, "H124": 0.01, "H128": -0.06}, "moments_muB": {"cell": 1.0, "H128": 0.67, "C118": 0.14}, "gap_eV": {"r²SCAN+rVV10": 2.99, "HSE06-D3(BJ)": 3.92}, "dipole_e_Å": -0.01}, {"state": "the saddle", "is": "a saddle", "energy_eV": -0.08, "lengths_Å": {"H128–H124": 1.17, "C118–H124": 1.2}, "angles_deg": {"C118–H124–H128": 177}, "imaginary_wavenumber_per_cm": 427, "bonded_neighbours_Å": {"C118": "H124 1.20, O120 1.41, C117 1.51, C119 1.51", "H124": "C118 1.20", "H128": "none"}, "bader_charges_e": {"C118": 0.53, "H124": 0.04, "H128": -0.09}, "moments_muB": {"cell": 1.0, "H128": 0.57, "C118": 0.2}, "gap_eV": {"r²SCAN+rVV10": 2.63, "HSE06-D3(BJ)": 3.44}, "dipole_e_Å": -0.03}, {"state": "the path's end", "is": "a minimum", "energy_eV": -0.63, "lengths_Å": {"H128–H124": 0.75, "C118–H124": 2.79}, "bonded_neighbours_Å": {"C118": "O120 1.38, C119 1.49, C117 1.49", "H124": "H128 0.75", "H128": "H124 0.75"}, "bader_charges_e": {"C118": 0.51, "H124": 0.01, "H128": -0.01}, "moments_muB": {"cell": 1.0, "C118": 0.58, "O120": 0.12}, "gap_eV": {"r²SCAN+rVV10": 2.54, "HSE06-D3(BJ)": 3.29}, "dipole_e_Å": -0.01}, {"state": "the surface after the step", "is": "a minimum", "bonded_neighbours_Å": {"C118": "O120 1.38, C119 1.49, C117 1.49"}, "bader_charges_e": {"C118": 0.51}, "moments_muB": {"cell": 1.0, "C118": 0.6, "O120": 0.12}, "gap_eV": {"r²SCAN+rVV10": 2.48, "HSE06-D3(BJ)": 3.21}, "band_edges_from_the_vacuum_eV": {"r²SCAN+rVV10": {"highest_filled": -4.03, "lowest_empty": -1.54}, "HSE06-D3(BJ)": {"highest_filled": -4.58, "lowest_empty": -1.36}}, "dipole_e_Å": -0.01}, {"state": "the leaving gas", "is": "a molecule of H₂", "lengths_Å": {"H128–H124": 0.74}, "stiff_vibrations_per_cm": [4430], "bonded_neighbours_Å": {"H124": "H128 0.74", "H128": "H124 0.74"}, "bader_charges_e": {"H124": 0.0, "H128": 0.0}, "homo_lumo_gap_eV": {"r²SCAN+rVV10": 10.91, "HSE06-D3(BJ)": 11.49}}]}, "structures": {"about": "Positions in Å of the reacting groups and the atoms that hold them, with the vacuum along +z. The slab is periodic in its plane, so two bonded atoms may be printed a cell apart. The minima and saddles are r²SCAN+rVV10's.", "the path's start": "C117 2.92 14.29 17.56; C118 3.61 14.01 16.24; C119 4.18 15.25 15.57; O120 2.74 13.33 15.36; H124 4.51 13.33 16.47; H128 5.60 12.61 16.72", "the saddle": "C117 2.90 14.31 17.55; C118 3.59 14.01 16.25; C119 4.20 15.22 15.58; O120 2.75 13.32 15.37; H124 4.52 13.30 16.52; H128 5.46 12.63 16.75", "the path's end": "C117 3.36 13.95 17.62; C118 3.64 13.96 16.16; C119 4.30 15.13 15.53; O120 2.72 13.31 15.37; H124 6.17 12.77 16.23; H128 6.87 12.51 16.25"}, "run_times": ["search for the lowest product with the learned potential PET-MAD and D3(BJ), 2 runs (128 to 132 atoms): 453 to 746 s each on 16 vCPUs (AMD EPYC).", "first guesses at the step's saddles with the learned potential PET-MAD and D3(BJ) (132 atoms): 565 s on 16 vCPUs (AMD EPYC).", "relaxations with a learned potential, and not DFT (127 atoms): 65 s on one shared H100.", "checks of the proposed structures with the learned potential PET-MAD and D3(BJ) (132 atoms): 47 s on 8 vCPUs (Intel Xeon).", "r²SCAN+rVV10 relaxation in our DFT code, with the learned potential PET-MAD choosing the steps, 11 runs (112 to 127 atoms): 32 to 684 s each on 16 vCPUs (AMD EPYC, Intel Xeon).", "r²SCAN+rVV10 single point in our DFT code, with a search for lower electronic states, 14 runs (112 to 128 atoms): 43 to 184 s each on 16 vCPUs (AMD EPYC, Intel Xeon).", "r²SCAN+rVV10 relaxation of a molecule in our DFT code, with the learned potential PET-MAD choosing the steps, 3 runs (1 to 20 atoms): 27 to 46 s each on 8 vCPUs (AMD EPYC, Intel Xeon).", "r²SCAN+rVV10 single point of a molecule in our DFT code, with a search for lower electronic states, 3 runs (1 to 20 atoms): 27 to 76 s each on 8 vCPUs (AMD EPYC, Intel Xeon).", "r²SCAN+rVV10 search for saddles and their ends in our DFT code, with the learned potential PET-MAD choosing the steps (128 atoms): 1,825 s on 16 vCPUs (AMD EPYC 9755).", "rev-vdW-DF2 single point of a molecule in our DFT code, with a search for lower electronic states, 2 runs (1 to 2 atoms): 17 to 21 s each on 8 vCPUs (AMD EPYC, Intel Xeon).", "RPBE single point of a molecule in our DFT code, with a search for lower electronic states, 2 runs (1 to 2 atoms): 10 s each on 8 vCPUs (AMD EPYC, Intel Xeon).", "HSE06-D3(BJ) single point of a molecule in our DFT code, with a search for lower electronic states, 2 runs (1 to 2 atoms): 9 to 19 s each on 8 vCPUs (AMD EPYC, Intel Xeon).", "ωB97M-V single point of a molecule in our DFT code, with a search for lower electronic states, 2 runs (1 to 2 atoms): 31 to 68 s each on 8 vCPUs (AMD EPYC, Intel Xeon).", "rev-vdW-DF2 single point in our DFT code, with a search for lower electronic states (127 atoms): 57 s on 16 vCPUs (AMD EPYC).", "RPBE single point in our DFT code, with a search for lower electronic states (127 atoms): 51 s on 16 vCPUs (AMD EPYC).", "HSE06-D3(BJ) single point in our DFT code, with a search for lower electronic states (127 atoms): 27 s on one H200.", "ωB97M-V single point in our DFT code, with a search for lower electronic states (127 atoms): 551 s on 16 vCPUs (AMD EPYC).", "rev-vdW-DF2 single points on 4 structures in our DFT code, with a search for lower electronic states (128 atoms): 456 s on 16 vCPUs (Intel Xeon).", "RPBE single points on 4 structures in our DFT code, with a search for lower electronic states (128 atoms): 266 s on 16 vCPUs (Intel Xeon).", "HSE06-D3(BJ) single points on 4 structures in our DFT code, with a search for lower electronic states (128 atoms): 1,457 s on 16 vCPUs (AMD EPYC).", "ωB97M-V single points on 4 structures in our DFT code, with a search for lower electronic states (128 atoms): 3,747 s on 16 vCPUs (Intel Xeon).", "r²SCAN+rVV10 force constants by finite differences in our DFT code, 5 runs (126 to 128 atoms): 956 to 4,213 s each on 16 vCPUs (AMD EPYC, Intel Xeon).", "r²SCAN+rVV10 force constants by finite differences in our DFT code, 2 runs (1 to 2 atoms): 34 to 154 s each on 8 vCPUs (AMD EPYC, Intel Xeon)."]}